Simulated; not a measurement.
{"formula": "HgCd2Se2S", "space_group": "Cmc2_1", "property": "refractive index and optical absorption", "method": {"name": "r²SCAN+rVV10 by independent particles, moved to HSE06's gap, without excitons, local fields, phonons or spin–orbit coupling", "program": "dft", "known_error": "In our tests on 54 crystals with direct gaps over 1.2 eV, it missed the refractive index measured below the gap by 3% on average, while Abbe numbers were about a quarter too high, and absorption near the edge was often only half the measured."}, "notes": ["The onsets share the error of HSE06's gap. In our tests on 150 semiconductors to which it gave 1 to 4 eV, HSE06 missed the measured gap by 0.3 eV on average, and was up to about 1 eV too narrow in ionic ones.", "The remaining notes are on the crystal's structure and ground state.", "Without spin–orbit coupling, a narrow gap in r²SCAN+rVV10 of a compound of Sb, Te, Hg or Tl can be too wide as well as too narrow."], "caution": "Some of these results are doubtful; see the notes after them.", "values": {"refractive_index_at_long_wavelengths": 2.6, "electronic_permittivity": 6.75, "refractive_index_at_589_nm": 2.71, "refractive_index_at_589_nm_by_polarisation": {"along a": 2.71, "along b": 2.69, "along c": 2.72}, "birefringence_at_long_wavelengths": 0.015, "birefringence_at_589_nm": 0.031, "abbe_number": null, "onset_of_direct_absorption_at_1_per_μm_eV": 1.24, "onset_above_band_gap_eV": 0.05, "onset_of_direct_absorption_at_10_per_μm_eV": 2.63, "direct_absorption_at_589_nm_per_μm": 7.3, "efficiency_of_an_ideal_solar_cell_0.5_μm_thick_by_direct_absorption_percent": 31.6}, "structure": {"cell": {"a": 12.792, "b": 7.381, "c": 6.971}, "sites": [["Hg", "4a", 0, 0.1589, 0], ["Cd", "8b", 0.162, 0.328, 0.4823], ["Se", "8b", 0.166, 0.3331, 0.8616], ["S", "4a", 0, 0.1644, 0.3664]], "relaxed_in": "r²SCAN+rVV10", "starting_structure": "a calculated one from the Alexandria database"}, "ground_state": {"method": "r²SCAN+rVV10", "program": "dft", "energy_above_hull_meV_per_atom": 29, "magnetic_order": "none"}, "notes_on_the_results": {"notes": ["Every transition is moved up by 0.54 eV, which makes the least direct gap 1.20 eV, as in HSE06. That is also its band gap.", "The transition across r²SCAN+rVV10's least direct gap, at Γ, is allowed: its Kane energy 2|p|²/m is 5.77 eV, as a mean over polarisations (8.5 along a, 8.8 along b and 0.00 along c). That is summed over the 2 transitions within about 0.03 eV of the lowest. Another strong transition lies only 0.06 eV higher, and isn't counted.", "The polarisations' onsets lie close together: their spread, from where one reaches 1 per μm to where all do, is 0.05 eV.", "Up to 8 eV, the mean ε₂, smoothed, has peaks of 7.2 at 4.5 eV, 6.5 at 5.5 eV and 8.7 at 7.2 eV.", "Light of 589 nm lies above the direct gap, so the index there is the real part of a complex one, which we haven't tested and which can change fast with the wavelength. The mean index doesn't rise from 656 nm to 486, where it is 2.72 and 2.71, so it has no Abbe number.", "Sunlight (AM1.5G) offers 40.2 mA/cm² above the band gap of 1.20 eV, of which a film 500 nm thick on a mirror, with no reflection at its front, absorbs 38.1. With only the radiative loss of a perfect absorber with that gap, a film's efficiency would be 31.6%.", "Spin–orbit coupling, which is left out, narrows the least direct gap by 0.09 eV, and may move the onsets by as much."]}, "run_times": {"this_property": ["HSE06 single point (12 atoms, 60 k-points): 28 s on 16 vCPUs (AMD EPYC).", "r²SCAN+rVV10 single point with independent-particle optics, 2 runs (12 atoms, 5×5×5 k-mesh): 40 s (1 k-point for the optics, 19 empty bands) and 37 min (59 empty bands) on 4 vCPUs.", "Together these used 2.6 vCPU-hours."]}}